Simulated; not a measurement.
{"formula": "Ba4SeS3", "space_group": "Cmmm", "property": "orbital make-up of the electronic states", "method": {"name": "r²SCAN+rVV10, with Löwdin's projections of the states", "program": "our DFT code", "known_error": "In our tests on 61 crystals, our DFT code and VASP agreed within 0.05 eV on a centre and 1 point on a share nine times in ten, but another choice of orbitals often changes a share by 10 to 60% of itself, and typically moves a centre by 0.1 eV, or by 0.3 for an early metal's d and 0.7 for a metal's p."}, "notes": ["Our DFT code projects the states on free atoms' orbitals, made orthogonal by Löwdin's method, and our own script averages over energy, so counts and shares are approximate.", "A shell's centre is the mean energy of the middle 80% of its filled states, over all its element's atoms, and its marks are the means around their 10% and 90% points. Its count includes its share of the bonds, so a formally empty shell has one too.", "Energies are from the valence-band top, and states are counted down to −17 eV. A shell may have gaps between its marks, so its centre is a mean and needn't be a level. Weight in a distant band can pull a mark far out, and the centre too.", "The shares of the highest filled and the lowest empty state are means over any states that are degenerate with them. Those within 0.3 eV can differ, since a flatter band nearby can outweigh that state.", "The rest of the states lies in shells that aren't named, such as most elements' outer s, or in no orbital, as between the atoms. Most metals' empty p shells aren't projected on, so their neighbours' counts and shares take in part of that weight.", "The empty d shell of Ba is projected on for the shares, and not for the counts.", "The d shell of Ba is wide enough to take in part of the neighbours' states, so its weight in the filled states can be too high.", "These states are calculated without spin–orbit coupling, which would split Ba 5p and Se 4p.", "The remaining notes are on the crystal's structure and ground state.", "The gap in r²SCAN+rVV10 is typically 20 to 30% too narrow, by our tests."], "structure": {"cell": {"a": 9.118, "b": 12.894, "c": 4.558}, "sites": [["Ba", "4g", 0.2446, 0, 0], ["Ba", "4j", 0, 0.2473, 0.5], ["Se", "2c", 0.5, 0, 0.5], ["S", "2d", 0, 0, 0.5], ["S", "4e", 0.25, 0.25, 0]], "relaxed_in": "r²SCAN+rVV10", "starting_structure": "a calculated one from the Alexandria database"}, "values": {"filled_shells": {"Ba 5p": {"electrons_per_atom": 6.0, "centre_eV": -11.66, "lower_mark_eV": -12.3, "upper_mark_eV": -10.6}, "Se 4p": {"electrons_per_atom": 5.5, "centre_eV": -0.69, "lower_mark_eV": -1.5, "upper_mark_eV": -0.3}, "S 3p": {"electrons_per_atom": 5.5, "centre_eV": -0.83, "lower_mark_eV": -1.5, "upper_mark_eV": -0.3}}, "shares_within_0.3_eV_of_the_valence_band_top_percent": {"S 3p": 58, "Se 4p": 32, "Ba 5d": 7, "the rest": 4}, "shares_within_0.3_eV_of_the_conduction_band_bottom_percent": {"Ba 5d": 96, "S 3p": 2, "Se 4p": 1, "the rest": 2}, "shares_of_the_highest_filled_state_percent": {"S 3p": 51, "Se 4p": 45, "Ba 5d": 1, "the rest": 3}, "shares_of_the_lowest_empty_state_percent": {"Ba 5d": 98, "the rest": 2}}, "ground_state": {"method": "r²SCAN+rVV10", "program": "our DFT code", "energy_above_hull_meV_per_atom": 5, "magnetic_order": "none"}, "notes_on_the_results": {"notes": ["The highest energy at which Ba 5p holds most of the states is −11.42 eV, and the next band begins 0.50 eV above that."]}, "run_times": {"this_property": ["Our DFT code, r²SCAN+rVV10 single point with density of states, 2 runs (8 atoms, 96 k-points, 768-point k-mesh for the density of states): 20 to 25 s each on 16 vCPUs (AMD EPYC).", "Of these, the runs added for the analysis of the shells (methods run: r²SCAN+rVV10) used 5.3 vCPU-minutes.", "Of these, the runs added for the analysis of the band edges (methods run: r²SCAN+rVV10) used 6.7 vCPU-minutes.", "A calculation may also rest on runs that weren't added for it."]}}